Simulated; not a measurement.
{"formula": "Ti4PdCu", "space_group": "P4/mmm", "property": "relaxed structure and formation energy", "method": {"name": "r²SCAN", "program": "dft", "known_error": "On alloys and other crystals with few anions or none in our tests, it missed measured formation enthalpies by 0.05 eV per atom and volumes by 1.5% on average. Its competing phases and elements may have used any of our builds. Put on one zero, their energies agreed within 0.13 meV per atom in nine of ten, but about one magnetic run in fifty ended in another state."}, "notes": ["A learned potential took the relaxation's first steps, and DFT finished it. No distortion of lower symmetry was looked for, except any that an order of spins or orbitals brings, so the crystal may be unstable against one.", "The hull is built from a list of measured and predicted phases of these elements, in the same method. Most of those were relaxed by a learned potential and then loosely by DFT, which in a few left the potential's cell as it was.", "In our tests the cohesive energies of 22 transition metals missed by 0.4 eV per atom on average, and a compound carries its elements' errors in proportion.", "The states at the Fermi level are averaged over about 0.1 eV.", "A label such as Ti1 counts that element's sites, in the structure's order.", "The formation energy is relative to ω-Ti (lower in r²SCAN than its usual form), fcc Pd (ferromagnetic in r²SCAN, unlike the real metal; the moments lower that metal by about 10 meV per Pd atom) and fcc Cu."], "structure": {"cell": {"a": 2.925, "c": 10.942}, "sites": [["Ti", "2g", 0, 0, 0.3426], ["Ti", "2h", 0.5, 0.5, 0.1693], ["Pd", "1a", 0, 0, 0], ["Cu", "1d", 0.5, 0.5, 0.5]], "relaxed_in": "r²SCAN", "before_relaxation": {"source": "a calculated one from the Open Quantum Materials Database", "space_group": "P4/mmm", "cell": {"a": 3.023, "c": 10.288}, "sites": [["Ti", "2g", 0, 0, 0.3398], ["Ti", "2h", 0.5, 0.5, 0.1677], ["Pd", "1a", 0, 0, 0], ["Cu", "1d", 0.5, 0.5, 0.5]]}}, "values": {"formation_energy_eV_per_atom": -0.276, "energy_above_hull_meV_per_atom": 9, "cohesive_energy_eV_per_atom": 4.73, "band_gap_eV": 0.0, "states_at_fermi_level_per_eV_per_atom": 0.43, "unenhanced_sommerfeld_coefficient_mJ_per_K2_per_mol_of_atoms": 1.02, "density_g_per_cm3": 6.41, "volume_Å3_per_atom": 15.6, "magnetic_order": "none", "dimensions_of_bonding": 3, "is_polar": false, "nearest_neighbours_Å": {"Ti–Cu": 2.69, "Ti–Pd": 2.78}, "neighbours": {"Ti1": "4 Cu at 2.69 Å and 9 Ti (4 at 2.81, 4 at 2.92 and 1 at 3.44 Å)", "Ti2": "4 Pd at 2.78 Å and 8 Ti (4 at 2.81 and 4 at 2.92 Å) [cuboctahedron]", "Pd": "8 Ti at 2.78 Å and 4 Pd at 2.92 Å [cuboctahedron]", "Cu": "8 Ti at 2.69 Å and 4 Cu at 2.92 Å [cuboctahedron]"}, "lowest_mixture_of_other_formulas": [{"formula": "Ti2Cu", "space_group": "I4/mmm", "share_of_atoms": 0.5, "formation_energy_eV_per_atom": -0.117, "structure_is_from": "the Materials Project"}, {"formula": "Ti2Pd", "space_group": "I4/mmm", "share_of_atoms": 0.5, "formation_energy_eV_per_atom": -0.453, "structure_is_from": "the Materials Project"}], "energy_above_that_mixture_meV_per_atom": 9}, "notes_on_the_results": {"notes": ["Another structure of this formula, one from OQMD in space group Cmmm, lies 2 meV per atom above the crystal, which counts as a tie, and has nearly the same volume.", "No lower state came from starting with parallel or opposed spins."]}, "run_times": {"relaxation_and_ground_state": ["The learned potential PET-MAD, first guess at the structure, which DFT may not use (6 atoms): 11 s on 4 vCPUs (AMD EPYC).", "r²SCAN single point, 14 runs: from 6 s (6 atoms, 324 k-points, light settings) to 32 s (12 atoms, 216 k-points, spin-polarised, light settings) on 4 vCPUs (AMD EPYC), summing to 3.1 min.", "r²SCAN relaxation (6 atoms, 392 k-points, 8 steps): 21 s on 4 vCPUs (AMD EPYC).", "r²SCAN single point with band energies (6 atoms, 484 k-points, bands at 207 k-points): 14 s on 4 vCPUs (AMD EPYC).", "Together these used 16 vCPU-minutes."]}}